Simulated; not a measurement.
{"formula": "La3S4", "space_group": "I-43d", "property": "relaxed structure and ground state", "method": {"name": "revPBE", "program": "dft", "in_general": "The crystal is relaxed with density functional theory in a plane-wave PAW code, using revPBE, a GGA functional, with spin. DFT starts from a learned potential's guess (PET-MAD or PET-OMat) where that lies near the starting structure, and from the starting structure too where the guess goes far. A few collinear magnetic orders are tried wherever a moment survives, and the relaxation keeps the starting symmetry unless such an order lowers it. All this is at 0 K, for perfectly ordered crystals, without zero-point energy, spin–orbit coupling, a Hubbard U or long-range dispersion forces."}, "values": {"volume_Å3_per_atom": 24.39, "density_g_per_cm3": 5.3, "formation_energy_eV_per_atom": -2.091, "band_gap_eV": 0.0, "magnetic_order": "none"}, "structure": {"cell": {"a": 8.807}, "sites": [["La", "12a", 0.375, 0, 0.25], ["S", "16c", 0.0743, 0.0743, 0.0743]], "relaxed_in": "revPBE", "starting_structure": "a measured one from the Crystallography Open Database", "before_relaxation": {"space_group": "I-43d", "cell": {"a": 8.73}, "sites": [["La", "12a", 0.375, 0, 0.25], ["S", "16c", 0.075, 0.075, 0.075]]}}, "measured": ["Measured at an unlisted temperature: a = 8.730 Å (Bulletin de la Societe Chimique de France, page 30, 1969; COD 1539565). The relaxed volume is 2.7% larger. In the measured cell, the relaxed fractional coordinates put every atom within 0.02 Å of its measured place."], "notes_on_the_results": {"notes": ["Relaxed La₃S₄: space group I-43d, 14 atoms in the primitive cell, 24.39 Å³ per atom, 5.30 g/cm³", "Neighbours: La has 8 S (4 at 2.96 and 4 at 3.14 Å). S has 6 La (3 at 2.96 and 3 at 3.14 Å).", "Formation energy: −2.091 eV per atom, from double hcp La (space group P6_3/mmc) and orthorhombic S₈ (space group Fddd).", "Magnetism: no moments. No lower state came from starting with parallel or opposed spins.", "Band gap (revPBE): none, so it is a metal. The density of states at the Fermi level, averaged over about 0.1 eV, is 1.02 per eV per atom."]}, "run_times": {"this_calculation": ["revPBE single point, 10 runs (14 atoms): from 8 s (5×5×5 k-mesh, light settings) to 43 s (5×5×5 k-mesh, spin-polarised, light settings) on 4 vCPUs (Intel Xeon), summing to 3.2 min.", "revPBE single point, 2 runs (28 atoms, spin-polarised, light settings): 28 s (64 k-points) and 46 s (54 k-points) on 16 vCPUs.", "revPBE relaxation (14 atoms, 5×5×5 k-mesh, 5 steps): 18 s on 4 vCPUs (Intel Xeon).", "revPBE single point with band energies (14 atoms, 5×5×5 k-mesh, bands at 47 k-points): 23 s on 4 vCPUs (AMD EPYC).", "Together these used 35 vCPU-minutes."]}}